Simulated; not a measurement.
{"formula": "DyZrSb", "space_group": "I4/mmm", "property": "plasma frequency and Fermi velocity", "method": {"name": "r²SCAN+rVV10", "program": "Our DFT code and BoltzTraP2 26.3.1", "known_error": "In our tests on 28 metals, its plasma frequencies missed the measured ones by 13% in the median and were mostly too high, most of all in the magnets Fe and FeSn, at 1.7 and 2.6 times the measured."}, "notes": ["BoltzTraP2 interpolated the bands from 4521 irreducible k-points. The sums over the Fermi surface are at 300 K, without spin–orbit coupling. The plasma frequency is Drude's, unscreened. All electrons are taken to have one mean free path λ, which isn't calculated. Correlations that make electrons heavier are left out.", "These are the figures of the magnetic order that is given, and can change much with that order.", "The remaining notes are on the crystal's structure and ground state.", "Dy is calculated as trivalent, with its 4f electrons held in the core, so their moment and levels are left out. Its PAW file is pslibrary's, regenerated with an added f projector that was set by agreement with VASP."], "caution": "The crystal's structure or ground state is in some doubt; see the notes after the results.", "structure": {"cell": {"a": 4.248, "c": 16.565}, "sites": [["Dy", "4e", 0, 0, 0.1769], ["Zr", "4c", 0, 0.5, 0], ["Sb", "4e", 0, 0, 0.3668]], "relaxed_in": "r²SCAN+rVV10", "starting_structure": "a calculated one from the Materials Project"}, "values": {"plasma_frequency_eV": 2.72, "rms_fermi_velocity_1e5_m_per_s": 2.74, "resistivity_times_mean_free_path_1e-16_ohm_m2": 20.7, "lowest_plasma_frequency_eV": 2.2, "highest_plasma_frequency_eV": 2.95, "resistivity_times_mean_free_path_along_best_axis_1e-16_ohm_m2": 17.9, "resistivity_times_mean_free_path_along_worst_axis_1e-16_ohm_m2": 30.2}, "ground_state": {"method": "r²SCAN+rVV10", "program": "our DFT code", "energy_above_hull_meV_per_atom": 0, "magnetic_order_without_4f_moments": "antiferromagnetic", "kind_of_order_is_decided_in_this_method": false}, "notes_on_the_results": {"notes": ["The plasma frequency is 2.95 eV in the ab plane and 2.20 along c, with a root mean square of 2.72. On their own k-mesh, these sums have 0.94 states per eV and atom at the Fermi level.", "The resistivity times λ is 17.9 × 10⁻¹⁶ Ω m² in the ab plane and 30.2 along c, with a harmonic mean of 20.7.", "The remaining notes are on the crystal's structure and ground state.", "The magnetic order is undecided, since the lowest states are too close to rank with confidence. DFT often gives a metal weak moments, outside its 4f shells, that the real one lacks, so this one's may not be real.", "A further run with spin–orbit coupling ended with markedly other moments than the ground state's, which may or may not be the coupling's doing."]}, "run_times": {"this_property": ["Our DFT code, r²SCAN+rVV10 single point with band energies, 15 runs (12 atoms, 288 k-points, spin-polarised): from 48 s (bands at 85 k-points) to 2.6 min (bands at 753 k-points) on 16 vCPUs (AMD EPYC), summing to 24 min.", "BoltzTraP2, band interpolation and Boltzmann transport, 4 runs (12 atoms, 16 bands): from 3 s (85 irreducible k-points) to 10 s (1,513 irreducible k-points) on 4 vCPUs (AMD EPYC), summing to 20 s.", "BoltzTraP2, band interpolation and Boltzmann transport (12 atoms, 16 bands, 4,521 irreducible k-points): 47 s on 32 vCPUs (AMD EPYC).", "Together these used 6.9 vCPU-hours."]}}